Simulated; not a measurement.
{"formula": "BaIn2O4", "space_group": "P2_1/m", "property": "point defect", "of": {"defect": "La on Ba's site"}, "method": {"name": "HSE06 supercell at one k-point, with the atoms held where r²SCAN left them after a search in PBEsol, and corrected for its size", "program": "VASP 6.6.1, with our DFT code for the band gap and the permittivities, and pydefect 0.10.1 for the correction"}, "notes": ["Charges from +1 to −1 were calculated, in a supercell of 70 atoms whose images lie 10.2 Å apart. There, at one mean-value k-point, away from Γ, VASP relaxed ten defect structures with PBEsol, and then, with r²SCAN, the best at each charge that the defect held. A relaxation stops, often at its first step in the second functional, once it is predicted to gain under 4 meV more in the first or 8 meV in the second, and that gain is counted. One that runs out of steps may have up to 50 meV left. The size correction (after Kumagai and Oba) uses a static permittivity of 10.5 to 13.6 by axis.", "Only the nearest neighbours are listed, so longer bonds may be left out.", "The remaining notes are on the crystal's structure and ground state.", "The gap in r²SCAN is typically 20 to 30% too narrow, by our tests."], "caution": "Some of these results are doubtful; see the notes after them.", "structure": {"cell": {"a": 6.379, "b": 4.352, "c": 8.09, "beta": 101.19}, "sites": [["Ba", "2e", 0.2315, 0.25, 0.4267], ["In", "2e", 0.3457, 0.25, 0.8684], ["In", "2e", 0.8442, 0.25, 0.8883], ["O", "2e", 0.0396, 0.25, 0.6946], ["O", "2e", 0.1454, 0.25, 0.0702], ["O", "2e", 0.5593, 0.25, 0.6895], ["O", "2e", 0.6376, 0.25, 0.0693]], "relaxed_in": "r²SCAN", "starting_structure": "a calculated one from the Open Quantum Materials Database"}, "values": {"host_band_gap_eV": 3.7, "stable_charges": [1, 0], "transition_levels": [{"charges": "+1/0", "above_valence_band_eV": 3.67, "below_conduction_band_eV": 0.03, "kind": "shallow donor"}]}, "ground_state": {"method": "r²SCAN", "program": "our DFT code", "energy_above_hull_meV_per_atom": 0, "magnetic_order": "none"}, "notes_on_the_results": {"notes": ["VASP then ran HSE06 on two of the defect's structures and on the perfect cell, with the atoms held. Those are the states that were stable in r²SCAN or might become so, with any other spin that lay lowest in PBEsol but that neither of the two could hold, and the hybrid hasn't tested any other charge. The valence-band top is the perfect cell's highest level, moved by r²SCAN's step from its k-point to the true top, and the gap of 3.7 eV is HSE06's by our DFT code.", "As the Fermi level rises through the gap, the defect's charge goes from +1 to 0. (+1/0) is shallow: no deeper state of its electron was found, and a hydrogen-like model with a calculated band mass of 0.34 free-electron masses binds it by roughly 0.03 eV. No negative state was found to be stable in the gap.", "Counting from the valence-band top, the study from r²SCAN's energies, in the same gap, has (+1/0) shallow, about 0.03 eV from the conduction-band bottom by a hydrogen-like model.", "At a charge of +1, it has 7 O at 2.55 to 2.71 Å, where Ba had 7 O at 2.68 to 2.83 Å.", "In HSE06 some of the charge is in a band at a charge of 0, so that state is left out.", "Where La has a partly filled d or f shell, its levels are less sure, since its structures and spins come from semilocal functionals, and a hybrid too can misplace such a shell. At a charge of −1 the extra electrons spread widely from each of the search's usual starting structures that settled in PBEsol, whose conduction band lies too low. So four distorted starting structures were relaxed again at a k-point where that band lies 0.61 eV higher. None gave a settled structure with those electrons localised in the gap. A DX centre isn't ruled out.", "These further numbers aren't settled. A state at a charge of 0 isn't counted, since some of the charge is in a band. If it is counted, then by HSE06's own states, at +1 and 0, (+1/0) lies 0.38 eV inside the conduction band. The energy of so spread an electron depends on the cell. At its one k-point, the perfect crystal's lowest empty level lies 0.70 eV above the conduction-band bottom, and the electron gains up to 0.12 eV by exchange with itself.", "A shallow level's depth isn't the hybrid's own, since the model takes its mass and permittivity from the study in r²SCAN. HSE06 often makes so wide a gap too narrow, by a few tenths of an eV or, in the widest, by over 2 eV, so levels may lie further from one edge or both than is given, and one just inside the true gap may be missed."], "on_the_method": {"known_error": "Twenty donors' levels were 0.13 eV from measured ones on average, but the eight deeper than 0.1 eV were 0.3 off and the worst 1.2."}}, "run_times": {"this_property": ["Our DFT code, r²SCAN single point (14 atoms, 48 k-points): 9 s on 4 vCPUs (AMD EPYC).", "Our DFT code, HSE06 single point with band energies (14 atoms, 50 k-points, bands at 1 k-point): 73 s on 16 vCPUs (AMD EPYC).", "Our DFT code, r²SCAN single point with band energies (14 atoms, 80 k-points, bands at 4 k-points): 11 s on 4 vCPUs (AMD EPYC).", "Our DFT code, r²SCAN DFPT Γ-point phonons, permittivity and Born charges with their ground state (14 atoms, 72 k-points, further k-points of its own for the field's response): 38 s on 16 vCPUs (AMD EPYC).", "pydefect, finite-size charge corrections, 12 runs: 2 to 3 s each on 4 vCPUs (AMD EPYC), summing to 29 s.", "Its runs, timed or not, include those on the perfect crystal, and the semilocal search for the defect's structures."]}}